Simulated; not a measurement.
{"formula": "Sr3Sc2O6", "space_group": "I4/mmm", "property": "point defect", "of": {"defect": "interstitial H"}, "method": {"name": "r²SCAN supercell at one k-point, searched from several starting structures in PBEsol, corrected for its size, and set against HSE06's band edges", "program": "VASP 6.6.1, with our DFT code for the band edges and the permittivity, and pydefect 0.10.1 for the correction", "known_error": "Hydrogen's levels were 0.07 eV from measured ones on average in eight semiconductors, though in wide gaps it came out deep where a shallow state is also seen; formation energies were 0.5 eV off for Schottky and Frenkel pairs, nearly all in halides, and a like calculation of neutral oxygen vacancies was 0.8 eV off."}, "notes": ["Charges from +1 to −1 were calculated, in a supercell of 99 atoms whose images lie 12.2 Å apart. There, at one mean-value k-point, away from Γ, VASP relaxed eleven defect structures with PBEsol, and then, with r²SCAN, the best at each charge that the defect held. A relaxation stops, often at its first step in the second functional, once it is predicted to gain under 4 meV more in the first or 8 meV in the second, and that gain is counted. One that runs out of steps may have up to 50 meV left. The size correction (after Kumagai and Oba) uses a static permittivity of 14 to 30 by axis.", "Only its likeliest places were calculated, so a lower one may have been missed. Only the nearest neighbours are listed, so longer bonds may be left out. HSE06 often makes so wide a gap too narrow, by a few tenths of an eV or, in the widest, by over 2 eV, so levels may lie further from one edge or both than is given, and one just inside the true gap may be missed. The edges' error also passes into the formation energies of charged states, and of those with a shallow or localised carrier.", "The remaining notes are on the crystal's structure and ground state.", "The gap in r²SCAN is typically 20 to 30% too narrow, by our tests."], "caution": "Some of these results are doubtful; see the notes after them.", "values": {"host_band_gap_eV": 4.04, "stable_charges": [1, -1], "transition_levels": [{"charges": "+1/-1", "above_valence_band_eV": 2.26, "below_conduction_band_eV": 1.79}], "formation_energy_with_fermi_level_at_valence_band_top_eV": {"+1": -1.2, "-1": 3.31}, "formation_energy_with_fermi_level_in_mid_gap_eV": 0.82, "growth_for_these_energies": {"favours_the_defect": "most", "chemical_potentials_from_elements_at_0_K_eV": {"H": -0.71}, "in_equilibrium_with": ["H₂ gas at 1000 K and 1 bar"]}}, "structure": {"cell": {"a": 4.056, "c": 20.066}, "sites": [["Sr", "2a", 0, 0, 0], ["Sr", "4e", 0, 0, 0.1811], ["Sc", "4e", 0, 0, 0.3986], ["O", "4e", 0, 0, 0.3013], ["O", "8g", 0, 0.5, 0.0826]], "relaxed_in": "r²SCAN", "starting_structure": "a calculated one, made by putting other elements into a structure from the Materials Project or the Crystallography Open Database and relaxing it with the learned potential PET-OMat"}, "ground_state": {"method": "r²SCAN", "program": "our DFT code", "energy_above_hull_meV_per_atom": 35, "magnetic_order": "none"}, "notes_on_the_results": {"notes": ["Aligned by the mean electrostatic potential, HSE06's valence-band top lies 0.74 eV below r²SCAN's, and its conduction-band bottom 0.31 eV above r²SCAN's, whose gap is 3.00 eV with the supercell's settings. Unless it is said below, a deep level stays put while those edges move, so its depth changes by that edge's shift.", "The level (+1/−1) takes more than one electron at once (negative U), and there the charge 0 lies 1.26 eV higher with its electron self-trapped (and its self-interaction taken out).", "At a charge of +1, it has 1 O at 1.01 Å, and 2 O atoms have moved 0.7 to 0.9 Å off their sites. At a charge of −1, it has 2 Sc at 1.95 to 2.00 Å.", "These further numbers aren't settled. The distortion that traps the electron costs 1.03 eV, so that its light would peak at 2.48 eV.", "With the Fermi level at the valence-band top, the formation energy is 2.31 eV at a charge of 0. By these runs that charge is never stable.", "H₂ is taken as no richer than at 1000 K and 1 bar, and all else is at 0 K. Steam and hydrogen's other gaseous compounds are counted only as solids at 0 K, so in a crystal that hydrogen reduces easily the true formation energy is higher. With the Fermi level less than 1.20 eV above the valence-band top, or less than 0.73 eV below the conduction-band bottom, its energy is below zero, so it would form until it had pushed the Fermi level back."]}, "run_times": {"this_property": ["Our DFT code, r²SCAN single point (11 atoms, 64 k-points): 7 s on 4 vCPUs (AMD EPYC).", "Our DFT code, HSE06 single point with band energies (11 atoms, 49 k-points, bands at 2 k-points): 30 s on 16 vCPUs (AMD EPYC).", "Our DFT code, r²SCAN single point with band energies (11 atoms, 147 k-points, bands at 4 k-points): 10 s on 4 vCPUs (AMD EPYC).", "Our DFT code, r²SCAN DFPT Γ-point phonons, permittivity and Born charges with their ground state (11 atoms, 64 k-points, further k-points of its own for the field's response): 15 s on 16 vCPUs (AMD EPYC).", "pydefect, finite-size charge corrections, 15 runs: 2 to 3 s each on 4 vCPUs, summing to 34 s.", "Its runs, timed or not, include those on the perfect crystal, and any on an element, but not those behind its hull of competing phases."]}}